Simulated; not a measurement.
{"formula": "NiPt4Zn3", "space_group": "I4/mmm", "property": "Bader charges", "method": {"name": "r²SCAN, with Bader's analysis of the density", "program": "our DFT code", "known_error": "In our tests on over 100 crystals, our DFT code's and VASP's mean charges of an element differed by 0.01 e in the median, and by about 0.3 e at most, in perchlorates, where our DFT code's match a calculation with all the electrons."}, "notes": ["A Bader charge is not an oxidation state: in a salt it's usually smaller, and in an alloy it also counts how the atoms share the space.", "Our own script averages the atoms' charges, and gives any maximum of the density on a bond between two like atoms of a non-metal or metalloid to those atoms.", "Electrons between the atoms, as in an electride, count as an atom's unless the density has a maximum there.", "The values leave out spin–orbit coupling.", "The remaining notes are on the crystal's structure and ground state.", "r²SCAN can give a metal moments that are too large, or that the real one lacks, and can choose the wrong order."], "caution": "The crystal's structure or ground state is in some doubt; see the notes after the results.", "values": {"mean_charges_e": {"Ni": 0.43, "Pt": -0.61, "Zn": 0.67}, "mean_basin_volumes_Å3": {"Ni": 10.2, "Pt": 17.8, "Zn": 10.0}}, "structure": {"cell": {"a": 3.992, "c": 13.947}, "sites": [["Ni", "2a", 0, 0, 0], ["Pt", "8g", 0, 0.5, 0.1237], ["Zn", "2b", 0, 0, 0.5], ["Zn", "4e", 0, 0, 0.2504]], "relaxed_in": "r²SCAN", "starting_structure": "a calculated one from the Alexandria database"}, "ground_state": {"method": "r²SCAN", "program": "our DFT code", "energy_above_hull_meV_per_atom": 4, "magnetic_order": "antiferromagnetic", "kind_of_order_is_decided_in_this_method": false}, "notes_on_the_results": {"notes": ["The remaining notes are on the crystal's structure and ground state.", "The magnetic order is undecided, since the lowest states are too close to rank with confidence."]}, "run_times": {"this_property": ["Our DFT code, r²SCAN single point with Bader charges (16 atoms, 400 k-points, spin-polarised): 70 s on 16 vCPUs (AMD EPYC)."]}}